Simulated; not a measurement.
{"formula": "Sr2Ti7O16", "space_group": "R-3", "property": "vacancy", "of": {"defect": "Ti vacancy", "charge": 0}, "method": {"name": "r²SCAN supercell, relaxed in a fixed cell", "program": "dft", "known_error": "In 25 pure metals the vacancy's energy was 0.3 eV from the measured one on average and up to 1.1 eV off, and five vacancies other than O's in compounds with a gap were 0.2 to 1.1 eV too low; no alloy or metallic compound was checked, and of magnetic compounds only two oxides, whose O vacancies were 0.3 and 0.9 eV too high."}, "notes": ["Only the neutral defect was calculated, though in a crystal with a gap a charged one may cost less.", "An element's sites are numbered in the order in which the structure lists them.", "The remaining notes are on the crystal's structure and ground state.", "The gap in r²SCAN is typically 20 to 30% too narrow, by our tests."], "values": {"formation_energy_with_its_atom_put_in_its_element_eV": null, "element_as": null, "change_of_net_moment_muB": null}, "structure": {"cell": {"a": 6.094, "c": 25.025}, "sites": [["Sr", "6c", 0, 0, 0.3333], ["Ti", "3a", 0, 0, 0], ["Ti", "18f", 0.0007, 0.3731, 0.8831], ["O", "6c", 0, 0, 0.2323], ["O", "6c", 0, 0, 0.4322], ["O", "18f", 0.0059, 0.2699, 0.9551], ["O", "18f", 0.0171, 0.2837, 0.1373]], "relaxed_in": "r²SCAN", "starting_structure": "a guess, made by putting other elements into a known structure and scaling its cell"}, "ground_state": {"method": "r²SCAN", "program": "dft", "energy_above_hull_meV_per_atom": 69, "magnetic_order": "none"}, "notes_on_the_results": {"notes": ["Its energy isn't settled. Of the 49 atoms over 5.0 Å away, it moves 1 by more than the 0.5 Å that is allowed. The largest such move is O's 0.75 Å, so the supercell may be too small for it, or the crystal unstable. In a supercell of 100 atoms that repeats every 10.9 Å, the calculation gave 12.22 eV for the vacancy on Ti2, against ω-Ti (space group P6/mmm, lower in r²SCAN than its usual form). A lone vacancy's energy in this crystal may be very different, so nothing here counts as a value. A learned potential (PET-OMat) gave DFT its first guess. Ten further starting structures for DFT, on one of the sites, had a new bond or two between the vacancy's anions, or one anion moved into the empty site. Those gave no clearly lower form."]}, "run_times": {"this_property": ["The learned potential PET-OMat, relaxations of a supercell with a vacancy (99 atoms, 2 defect positions): 2.7 min on 16 vCPUs (AMD EPYC).", "r²SCAN relaxation in a fixed cell, 14 runs (9 k-points): from 1.9 min (100 atoms, 10 steps) to 6.8 min (99 atoms, 19 steps) on 16 vCPUs, summing to 54 min.", "r²SCAN single point, 29 runs (99 atoms): from 40 s (9 k-points) to 4.7 min (9 k-points, spin-polarised) on 16 vCPUs, summing to 49 min.", "r²SCAN single point, 2 runs (25 atoms): 15 s (36 k-points) and 29 s (108 k-points) on 4 vCPUs (Intel Xeon).", "Together these used 28 vCPU-hours.", "Its runs, timed or not, include those on the perfect crystal, but not any shared ones behind its element's energy."]}}